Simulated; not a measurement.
{"formula": "PtS2", "space_group": "P-3m1", "property": "the optical frequencies, with the atoms that move in each", "method": {"name": "lattice dynamics at Γ, starting from the crystal as relaxed in PBE0", "program": "our DFT code", "run_in": "PBE0", "as_run": ["Our DFT code calculated the vibrations at Γ by perturbation theory in PBE0, for the relaxed crystal."], "in_general": "The harmonic frequencies at the zone centre of the primitive cell are calculated in the ground state's own method and magnetic order, for a metal or an insulator. They leave out the longitudinal shift, anharmonicity and the rest of the zone, so they can't show that a crystal is stable. Against 15 or more crystals' measurements, r²SCAN's and HSE06's highest frequency was typically 2 or 3% off, more if soft. Our DFT code gives the force constants, or VASP the forces on displaced atoms, from which our own scripts take them. The scripts impose the crystal's symmetry and the acoustic sum rule, and find the modes."}, "notes": ["Our DFT code calculated the vibrations at Γ by perturbation theory in PBE0, for the relaxed crystal."], "caution": "Some of these results are doubtful; see the notes after them.", "structure": {"cell": {"a": 3.525, "c": 6.496}, "sites": [["Pt", "1a", 0, 0, 0], ["S", "2d", "1/3", "2/3", 0.1886]], "relaxed_in": "PBE0", "starting_structure": "a measured one from the Crystallography Open Database"}, "values": {"lowest_optical_vibration_at_Γ_in_cm⁻¹": 324, "highest_vibration_at_Γ_without_the_longitudinal_shift_in_cm⁻¹": 348}, "notes_on_the_results": {"notes": ["Optical vibrations at Γ in cm⁻¹, each with the element that has the largest share of its kinetic energy: 324 (×2, 100% S), 335 (×2, 75% S), 348 (100% S), 348 (75% S). In a polar crystal these are the transverse frequencies.", "Each element's frequency in cm⁻¹, if one of its atoms moved in every primitive cell, all in step, with the other atoms held, as a root mean square over sites and directions: Pt 169 and S 314. That leaves out the forces between an atom and its own copies, the nearest 3.5 Å away, so an atom that moved alone could be far faster. The root mean square of all the frequencies at Γ, with the three acoustic ones as zero, is 274 cm⁻¹."], "on_the_method": {"caveats": ["Its layers, chains or molecules are all but unbound in this functional, so its volume probably depends on where the relaxation stopped."]}}, "run_times": {"this_calculation": ["Our DFT code, PBE0 DFPT Γ-point phonons with their ground state (3 atoms, 243 k-points): 82 s on 16 vCPUs (Intel Xeon)."]}}